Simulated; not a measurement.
{"formula": "LaMoO4", "space_group": "I4_1/a", "property": "lattice thermal conductivity", "of": {"temperature_K": 300}, "method": {"name": "harmonic phonons by finite displacements in r²SCAN+U", "program": "Our DFT code for the forces and phonopy 4.13 for the interpolation, with our own scripts for the force constants and sums", "known_error": "In our tests of r²SCAN, 11 of 136 crystals with a measured structure had an imaginary mode, and in 7 crystals whose lowest mode was at 20i to 73i cm⁻¹, VASP's lay within 9 cm⁻¹ of it."}, "notes": ["Wavevectors q are in the reciprocal axes of the conventional cell.", "The remaining notes are on the crystal's structure and ground state.", "The gap in r²SCAN+U may be too narrow, but a U on Mo or W can also open a gap in a crystal that is really a metal.", "r²SCAN+U can choose the wrong magnetic order, or give one to a crystal that really has none.", "A U can give moments to a compound with one d electron that really has none, as it does the metal SrVO₃, and VO₂, whose ions really pair."], "caution": "The crystal's structure or ground state is in some doubt; see the notes after the results.", "structure": {"origin_choice": 2, "cell": {"a": 5.411, "c": 11.665}, "sites": [["La", "4a", 0, 0.25, 0.125], ["Mo", "4b", 0, 0.25, 0.625], ["O", "16f", 0.1552, 0.0019, 0.2963]], "relaxed_in": "r²SCAN+U (U = 2.7 eV on Mo)", "starting_structure": "a calculated one from the Alexandria database"}, "values": {"conductivity_W_per_m_K": null}, "ground_state": {"method": "r²SCAN+U", "program": "our DFT code", "energy_above_hull_meV_per_atom": 24, "magnetic_order": "ferromagnetic", "kind_of_order_is_decided_in_this_method": false}, "notes_on_the_results": {"notes": ["No conductivity was calculated, since the Boltzmann equation needs every phonon to be real.", "There are imaginary modes at 1 of the 5 wavevectors that were calculated. The lowest calculated mode is 28i cm⁻¹ at q = (1/2, 1/6, 0). It has 41% of its kinetic energy on Mo, 30% on La and 28% on O. So the crystal would distort at 0 K, unless zero-point motion prevents it. Heat can make such a structure stable, which harmonic phonons can't show.", "The remaining notes are on the crystal's structure and ground state.", "Another structure of this formula, one from Alexandria in space group C2/c, lies 14 meV per atom below the crystal.", "The magnetic order is undecided, since the lowest states are too close to rank with confidence.", "The gap depends on the order: in r²SCAN+U and on the same k-points, another state, with opposed spins and no net moment, has a gap that is 0.09 eV wider."]}, "run_times": {"this_property": ["Our DFT code, r²SCAN+U single point, 2 runs (12 atoms, spin-polarised): 21 s (128 k-points) and 29 s (144 k-points) on 4 vCPUs (AMD EPYC).", "Our DFT code, r²SCAN+U single point, 51 runs (spin-polarised): from 21 s (12 atoms, 128 k-points) to 5.3 min (72 atoms, 24 k-points) on 16 vCPUs (AMD EPYC), summing to 63 min.", "Our DFT code, PBEsol+U single point, 5 runs (12 atoms, spin-polarised): from 6 s (32 k-points, light settings) to 15 s (245 k-points) on 4 vCPUs (AMD EPYC), summing to 45 s.", "Our DFT code, PBEsol+U search for the lowest filling of the orbitals, 2 runs (12 atoms, 16 k-points, spin-polarised, light settings): 4 to 30 s each on 4 vCPUs (AMD EPYC).", "Our DFT code, PBEsol+U relaxation (12 atoms, 75 k-points, spin-polarised, 6 steps): 16 s on 4 vCPUs (AMD EPYC).", "Our DFT code, PBEsol+U single point with band energies (12 atoms, 245 k-points, bands at 82 k-points, spin-polarised): 10 s on 16 vCPUs (AMD EPYC).", "Our DFT code, PBEsol+U single point with band energies (12 atoms, 245 k-points, bands at 23 k-points, spin-polarised): 18 s on 4 vCPUs (AMD EPYC).", "Our DFT code, PBEsol+U DFPT permittivity and Born charges with their ground state (12 atoms, 128 k-points, 128-point k-mesh for the field's response in a reduced basis, 576-point k-mesh for the sum of the electric susceptibility, spin-polarised): 3.6 min on 16 vCPUs (AMD EPYC).", "phonopy, phonon spectrum and thermal properties from given force constants (12 atoms): 15 s on 4 vCPUs (Intel Xeon).", "phonopy, phonon density of states from given force constants (12 atoms): 7 s on 4 vCPUs (Intel Xeon).", "Together these used 18 vCPU-hours."]}}